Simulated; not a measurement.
{"formula": "Cs2ZnNiF6", "space_group": "R-3m", "property": "band gap", "method": {"name": "HSE06, without phonons or spin–orbit coupling", "program": "dft", "known_error": "In our tests on 44 magnetic insulators of 3d metals, HSE06 missed the measured gap, mostly an edge of absorption, by 0.7 eV on average, and was usually too wide."}, "notes": ["Whether the gap is direct is judged in the zone of the magnetic cell, which is twice as large as the crystal's primitive cell and folds its bands.", "Excitations within a partly filled d shell can absorb light far below this gap.", "The remaining notes are on the crystal's structure and ground state.", "r²SCAN+U can choose the wrong magnetic order, or give one to a crystal that really has none."], "values": {"band_gap_eV": 6.23, "gap_type": "direct", "least_direct_gap_eV": 6.23, "sizes_of_the_largest_moments_within_atomic_spheres_μB": {"Ni": 1.77}}, "structure": {"cell": {"a": 6.101, "c": 29.572}, "sites": [["Cs", "6c", 0, 0, 0.1282], ["Cs", "6c", 0, 0, 0.2871], ["Zn", "3a", 0, 0, 0], ["Zn", "3b", 0, 0, 0.5], ["Ni", "6c", 0, 0, 0.4074], ["F", "18h", 0.1429, 0.8571, 0.4542], ["F", "18h", 0.1655, 0.8345, 0.0391]], "relaxed_in": "r²SCAN+U (U = 2.4 eV on Ni)", "starting_structure": "a calculated one from the Alexandria database"}, "ground_state": {"method": "r²SCAN+U", "program": "dft", "energy_above_hull_meV_per_atom": 11, "band_gap_eV": 4.93, "magnetic_order": "antiferromagnetic"}, "run_times": {"this_property": ["HSE06 single point with band energies (40 atoms, 12 k-points, bands at 8 k-points, spin-polarised): 2.7 min on 32 vCPUs (Intel Xeon)."]}}